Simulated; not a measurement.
{"formula": "BaTi4O9", "space_group": "Pmmn", "property": "relaxed structure and ground state", "method": {"name": "r²SCAN+D4", "program": "dft", "in_general": "The crystal is relaxed with density functional theory in a plane-wave PAW code, using r²SCAN+D4, with spin. That is r²SCAN, a meta-GGA functional, with the D4 correction for dispersion forces. DFT starts from a learned potential's guess (PET-MAD or PET-OMat) where that lies near the starting structure, and from the starting structure too where the guess goes far. A few collinear magnetic orders are tried wherever a moment survives, and the relaxation keeps the starting symmetry unless such an order lowers it. All this is at 0 K, for perfectly ordered crystals, without zero-point energy, spin–orbit coupling or a Hubbard U. D4 adds an attraction between pairs of atoms, whose strength goes by their elements, their numbers of neighbours and their estimated charges, and a term for triples. For many elements the pairs' strength can change abruptly with the number of neighbours, which put steps of up to 40 meV per atom in the energies of their measured crystals as we scaled the cells. Such steps turned up with Be, Na, Mg, K, Ca, Cr, Mn, Fe, Co, Ni, Rb, Sr, Tc, Ru, Pd, In, Sn, Cs, Ba, Eu, Re, Os, Tl and Pb, though seldom with some of them. Smaller ones, of up to about 7 meV per atom, also turned up with some of the other elements, most often Mo and W."}, "notes": ["The dispersion term of r²SCAN+D4 can change abruptly with an atom's number of neighbours. As we scaled measured crystals' cells, this put steps of up to 10 meV per atom in the energies of some with Ba. We didn't check this crystal or its elements' references for such a step. One could make its cell and energy wrong."], "values": {"volume_Å3_per_atom": 12.37, "density_g_per_cm3": 4.53, "formation_energy_eV_per_atom": -3.422, "band_gap_eV": 3.25, "least_direct_gap_eV": 3.5, "magnetic_order": "none"}, "structure": {"origin_choice": 2, "cell": {"a": 3.778, "b": 14.542, "c": 6.306}, "sites": [["Ba", "2a", 0.25, 0.25, 0.2122], ["Ti", "4e", 0.25, 0.5379, 0.6951], ["Ti", "4e", 0.25, 0.6285, 0.2481], ["O", "2b", 0.25, 0.75, 0.1594], ["O", "4e", 0.25, 0.0104, 0.3487], ["O", "4e", 0.25, 0.0996, 0.7587], ["O", "4e", 0.25, 0.595, 0.939], ["O", "4e", 0.25, 0.6513, 0.5439]], "relaxed_in": "r²SCAN+D4", "starting_structure": "a calculated one from the Materials Project", "before_relaxation": {"space_group": "Pmmn", "origin_choice": 2, "cell": {"a": 3.797, "b": 14.599, "c": 6.331}, "sites": [["Ba", "2a", 0.25, 0.25, 0.2123], ["Ti", "4e", 0.25, 0.5378, 0.6934], ["Ti", "4e", 0.25, 0.628, 0.2461], ["O", "2b", 0.25, 0.75, 0.1608], ["O", "4e", 0.25, 0.0104, 0.3493], ["O", "4e", 0.25, 0.0991, 0.7593], ["O", "4e", 0.25, 0.5957, 0.9381], ["O", "4e", 0.25, 0.6509, 0.5425]]}}, "notes_on_the_results": {"notes": ["Relaxed BaTi₄O₉: space group Pmmn, 28 atoms in the primitive cell, 12.37 Å³ per atom, 4.53 g/cm³", "Neighbours: Ba has 10 O (4 at 2.83, 2 at 3.01 and 4 at 3.09 Å) [4 more O at 3.59 to 3.60 Å]. Ti1 has 6 O (5 at 1.75 to 2.04 and 1 at 2.29 Å) [TiO₆ octahedron, uneven bonds, angles 78 to 107°]. Ti2 has 6 O at 1.85 to 2.12 Å [TiO₆ octahedron, uneven bonds, angles 78 to 102°]. O1 has 2 Ti at 1.85 Å (145° apart) and 2 Ba at 3.01 Å. O2 has 4 Ti (2 at 1.95, 1 at 2.12 and 1 at 2.29 Å). O3 has 3 Ti (2 at 1.94 and 1 at 2.04 Å). O4 has 2 Ti at 1.75 and 2.01 Å (166° apart) and 2 Ba at 3.09 Å. O5 has 2 Ti at 1.89 and 1.91 Å (110° apart) and 2 Ba at 2.83 Å. The shortest Ti–Ti distance is 3.09 Å, Ba–Ti 3.66 Å and Ba–Ba 3.78 Å.", "Formation energy: −3.422 eV per atom, from bcc Ba (space group Im-3m), ω-Ti (space group P6/mmm; r²SCAN+D4 puts this form 18 meV per atom lower than hcp Ti) and O₂ molecules.", "Magnetism: no moments survive from a start with parallel spins.", "Band gap (r²SCAN+D4): 3.25 eV, indirect, from the zone-boundary point k = (0.5, 0.5, 0.5) to Γ. The least direct gap is 3.50 eV, at Γ. Here k is in the reciprocal axes of the conventional cell."]}, "run_times": {"this_calculation": ["r²SCAN+D4 single point (28 atoms, 24 k-points, spin-polarised): 18 s on 4 vCPUs (AMD EPYC).", "r²SCAN+D4 single point (28 atoms, 112 k-points): 10 s on 16 vCPUs (AMD EPYC).", "r²SCAN+D4 relaxation (28 atoms, 24 k-points, 8 steps): 10 s on 16 vCPUs (AMD EPYC).", "r²SCAN+D4 single point with band energies, 2 runs (28 atoms, 24 k-points): 8 s (bands at 57 k-points) and 9 s (bands at 22 k-points) on 16 vCPUs (AMD EPYC).", "Together these used 11 vCPU-minutes."]}}